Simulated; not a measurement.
{"formula": "C6H5N2NaO6", "space_group": "C2", "property": "spin–orbit splittings at the band edges", "method": {"name": "r²SCAN with spin–orbit coupling", "program": "dft", "known_error": "In our tests on 11 semiconductors with no atom heavier than tellurium, r²SCAN's split-off energies were typically 5% under the measured ones (in Carrier and Wei, arXiv:cond-mat/0403409), while its gaps are usually too narrow, and its spin splittings have had only one test against measurement (Sakano et al., arXiv:1205.3005)."}, "notes": ["The bands, and so the gap, were made self-consistent with spin–orbit coupling, with no atom moved.", "Coordinates of k are in the reciprocal axes of the conventional cell.", "The remaining notes are on the crystal's structure and ground state.", "The gap in r²SCAN+rVV10 is typically 20 to 30% too narrow, by our tests."], "structure": {"cell": {"a": 19.81, "b": 11.339, "c": 3.466, "beta": 94.36}, "sites": [["Na", "2a", 0, -0.0006, 0], ["Na", "2a", 0, 0.4106, 0], ["C", "4c", 0.137, 0.011, 0.6155], ["C", "4c", 0.1598, 0.8918, 0.5487], ["C", "4c", 0.1883, 0.087, 0.7947], ["C", "4c", 0.2265, 0.8572, 0.6204], ["C", "4c", 0.2264, 0.4386, 0.2339], ["C", "4c", 0.2458, 0.5533, 0.1346], ["O", "2b", 0, 0.2633, 0.5], ["O", "2b", 0, 0.554, 0.5], ["O", "4c", 0.0604, 0.8281, 0.2259], ["O", "4c", 0.0769, 0.0466, 0.5423], ["O", "4c", 0.1174, 0.4711, 0.9909], ["O", "4c", 0.1251, 0.6988, 0.5263], ["O", "4c", 0.1395, 0.3082, 0.3037], ["N", "4c", 0.1123, 0.8015, 0.4244], ["N", "4c", 0.1572, 0.404, 0.1733], ["H", "4c", 0.0391, 0.6057, 0.5028], ["H", "4c", 0.0388, 0.2107, 0.5058], ["H", "4c", 0.1717, 0.1743, 0.8698], ["H", "4c", 0.2076, 0.6124, 0.0043], ["H", "4c", 0.2415, 0.7676, 0.5604]], "relaxed_in": "r²SCAN+rVV10", "starting_structure": "a measured one from the Crystallography Open Database"}, "values": {"r²SCAN_gap_without_the_coupling_eV": 1.84, "r²SCAN_gap_with_the_coupling_eV": 1.84, "valence_top_at": "Γ", "conduction_bottom_at": "zone-boundary point k = (1, 0, −0.5)", "valence_spin_splitting_meV": 0, "valence_spin_splitting_coefficient_α_eV_Å": "under 0.05", "conduction_spin_splitting_meV": 0, "conduction_spin_splitting_coefficient_α_eV_Å": "under 0.05"}, "ground_state": {"method": "r²SCAN+rVV10", "program": "dft", "energy_above_hull_meV_per_atom": 485, "magnetic_order": "none"}, "notes_on_the_results": {"notes": ["Without the coupling, neither edge is a threefold level that lies clear of the other bands, so no split-off energy is given.", "Spins at the valence edge: the band's two branches lie within 1 meV of each other. Near Γ they have no splitting that is linear in k, or one with a coefficient under 0.05 eV Å.", "Spins at the conduction edge: the band's two branches lie within 1 meV of each other. Near the zone-boundary point k = (1, 0, −0.5) they have no splitting that is linear in k, or one with a coefficient under 0.05 eV Å."]}, "run_times": {"this_property": ["r²SCAN single point (40 atoms, 24 k-points): 18 s on 4 vCPUs (AMD EPYC).", "r²SCAN single point (40 atoms, 112 k-points): 17 s on 16 vCPUs (AMD EPYC).", "r²SCAN single point with band energies, 2 runs (40 atoms, 24 k-points): 9 s (bands at 10 k-points) and 18 s (bands at 48 k-points) on 16 vCPUs (AMD EPYC).", "r²SCAN+SOC single point with band energies (40 atoms, 24 k-points, with a search for the band edges over many further k-points): 80 s on 16 vCPUs (AMD EPYC).", "Together these used 34 vCPU-minutes."]}}